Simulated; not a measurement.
{"material": "amorphous SiO₂/largely crystalline HfO₂ with an oxide layer of 75% Sr and 25% V", "family": "dipole layers between amorphous silica and largely crystalline hafnia", "design": {"dopant": "V", "codopant": "Sr", "share": 75}, "added_cations_1e14_per_cm2": {"Sr": 5.44, "V": 1.81}, "method": "Learned potentials made this structure. NEP89 quenched the two films, and PET-MAD relaxed them, and then, with every mass set to 25 u, melted the middle of the stack at 5000 K, held it at 3200 K for 4.5 ps, cooled it to 1400 K in 9 ps and then to 100 K, and relaxed it. r²SCAN at 500 eV (PAW, Γ point, dipole correction) then relaxed it for up to 12 steps, towards 0.12 eV/Å. Atoms tagged 0 stayed where the potentials put them, and those tagged 2 moved as one body. The undoped stacks' and crystalline oxides' values were calculated beforehand in the DFT code, with the same PAW files. A threshold shift is the vacuum step of a blank, which is the same stack with a layer of HfO₂, less this stack's.", "check_against_measurements": "This method missed its check: for six elements, differences between mean shifts were 0.32 V off, where 0.25 was allowed and predicting no change gives 0.44. That supports a large change's direction, and not its size. The other quantities are unchecked. Measured with Sr alone, in other stacks: the most negative of five caps of unknown dose (Kirsch et al., Applied Physics Letters, 2008), whose shifts were 0.25 to 0.6 V in size (Sivasubramani et al., VLSI Symposium 2007). No measured shift was compared for V.", "limits": "There is no silicon channel, gate metal or fixed charge, and the layer was put at the interface by hand. The potentials have no explicit long-range electrostatics. PET-MAD's energies favour large dipoles more than r²SCAN's do, so it probably exaggerates differences between layers. The slab's free faces can set its gap. The melt's height is fixed by an assumed volume for each oxide, which the added thickness mostly repeats.", "note": "This is one small glass. Its step scatters from glass to glass by 0.6 to 1.2 V, depending on the layer, so only the mean of many is a prediction. A state's shares are as the DFT code divides it among the atoms, and another division would give other shares.", "zero_of_the_shifts": "The blank only adds HfO₂ to HfO₂, which should shift nothing, yet its vacuum step lies 0.26 ± 0.05 V from that of the stack with no layer, for an unknown cause. So the zero of these shifts is unsure by about that much, and those from the blank were mostly more negative than the measured ones.", "threshold_shift_of_all_cells_V": {"mean": -0.966, "standard_error": 0.083, "cells": 128, "mean_from_the_stack_with_no_layer": -0.702}, "r2SCAN": {"vacuum_step_hafnia_less_silica_eV": 0.619, "slab_gap_eV": 2.128, "highest_filled_state_shares": {"O": 0.95, "Si": 0.0, "Hf": 0.05, "Sr": 0.0, "V": 0.0}, "lowest_empty_state_shares": {"O": 0.29, "Si": 0.01, "Hf": 0.01, "Sr": 0.01, "V": 0.68}, "threshold_shift_V": -2.514, "largest_force_left_eV_per_angstrom": 0.092, "dopants": {"Sr": {"effective_coordination_number": 5.1, "oxygen_bond_angstrom": 2.518, "share_of_its_oxygens_on_Si": 0.52, "share_of_its_oxygens_on_Hf": 0.52}, "V": {"effective_coordination_number": 3.95, "oxygen_bond_angstrom": 1.706, "share_of_its_oxygens_on_Si": 0.12, "share_of_its_oxygens_on_Hf": 0.75}}, "Si_O_Si_bridges": 45, "oxygens_on_one_Si": 7, "O_O_bonds": 0}, "structure_from_the_learned_potentials": {"cell_angstrom": [10.5, 10.5, 29.0], "elements": "O O O O Si Si O Si Si Si Si O O Si O O O O Si O O O Si O O O Si Si O Si Si Si Si O O O O Si O O O Si O Si O O O O Si O O O O O O Si Si O Si O O O O O Si O O O O Si O O Hf O O O O O O O O O O O O O O Hf O Hf O Hf O O Hf O O O O O Hf Hf O Hf O O O O O Hf O Hf Hf Hf O Hf O Hf O Hf O O O O O O Hf Hf Hf O Hf O O O Hf Hf Hf O O O O Hf Hf O O O O Sr V V Sr O O Sr O O Sr O O Sr Sr O O", "tags": "1110011010111111010010010010010001010111011110111000001101001110101001011121111211222112221122121211212122222221122212121212111222121121211211121111111111111111111", "positions_angstrom": [[1.874, 4.241, 14.139], [7.434, 4.314, 12.689], [9.879, 0.91, 14.312], [1.158, 9.436, 7.173], [10.282, 9.322, 7.979], [5.05, 7.223, 12.621], [2.053, 2.573, 12.475], [3.871, 9.848, 6.487], [9.491, 0.844, 12.767], [7.702, 5.45, 6.439], [3.655, 0.293, 9.391], [4.578, 6.834, 11.061], [0.672, 6.535, 10.163], [7.74, 6.871, 11.395], [2.88, 0.195, 12.582], [8.433, 1.999, 12.325], [6.388, 6.367, 6.24], [8.762, 10.074, 12.032], [8.786, 3.986, 8.832], [4.925, 8.612, 6.317], [10.328, 4.364, 9.069], [4.45, 1.598, 8.809], [5.206, 7.167, 7.0], [4.97, 2.999, 13.424], [5.641, 7.363, 8.565], [8.546, 9.056, 5.399], [1.319, 4.144, 12.548], [4.771, 2.083, 7.296], [7.656, 3.997, 5.704], [1.128, 5.049, 9.705], [1.164, 9.407, 5.561], [3.706, 4.853, 7.896], [9.131, 0.048, 5.802], [4.804, 4.927, 9.153], [3.899, 6.18, 6.96], [8.254, 3.575, 10.32], [9.299, 10.493, 7.432], [8.662, 3.582, 12.001], [6.706, 7.297, 12.571], [9.121, 6.162, 11.854], [9.624, 7.906, 7.519], [9.51, 9.115, 10.975], [1.079, 5.957, 12.755], [5.323, 1.696, 14.274], [4.564, 10.195, 10.619], [0.422, 7.996, 5.153], [2.342, 0.923, 10.131], [6.874, 5.913, 10.398], [5.441, 6.321, 9.784], [3.931, 3.467, 7.064], [6.352, 2.299, 7.163], [4.395, 0.877, 6.252], [0.125, 0.099, 5.096], [2.744, 9.601, 5.303], [5.552, 0.608, 12.978], [1.89, 1.189, 11.696], [9.46, 7.758, 5.883], [0.116, 8.32, 11.922], [7.792, 2.586, 6.51], [8.871, 6.288, 5.663], [4.515, 6.352, 13.813], [4.32, 0.924, 15.3], [8.285, 8.13, 10.523], [8.246, 1.367, 5.52], [4.415, 10.196, 12.264], [8.867, 2.793, 7.721], [0.353, 0.783, 11.821], [2.251, 5.004, 8.594], [7.91, 5.144, 8.044], [0.157, 6.722, 11.694], [3.472, 9.816, 8.075], [10.291, 9.514, 9.593], [1.781, 2.496, 18.627], [0.735, 7.585, 18.178], [1.421, 9.451, 23.902], [3.037, 9.639, 20.011], [7.262, 9.125, 16.215], [3.162, 4.14, 18.349], [5.672, 5.782, 19.83], [6.664, 5.953, 23.904], [5.636, 9.481, 20.026], [1.396, 2.847, 16.403], [1.736, 7.701, 22.085], [9.479, 9.456, 23.852], [9.475, 5.96, 23.859], [0.671, 4.233, 18.414], [0.789, 0.708, 18.125], [5.516, 0.703, 23.473], [4.266, 4.21, 21.891], [8.108, 5.956, 22.382], [7.411, 6.277, 16.237], [4.647, 7.623, 19.742], [4.266, 0.703, 21.886], [6.991, 4.205, 22.088], [7.095, 5.651, 18.304], [6.99, 0.704, 22.088], [3.107, 2.398, 20.29], [4.222, 5.963, 23.85], [3.162, 5.967, 20.245], [0.384, 2.384, 20.053], [5.52, 4.205, 23.476], [4.462, 0.653, 19.732], [6.99, 7.705, 22.091], [4.526, 4.124, 19.772], [1.739, 0.703, 22.084], [9.518, 0.705, 21.898], [9.478, 2.454, 23.853], [6.665, 9.455, 23.904], [1.736, 4.207, 22.079], [2.854, 9.452, 22.368], [4.223, 9.456, 23.841], [9.719, 0.711, 19.766], [1.781, 9.32, 18.336], [0.273, 0.703, 23.479], [9.517, 4.207, 21.899], [5.515, 7.704, 23.477], [8.624, 7.84, 18.074], [0.274, 4.204, 23.48], [0.402, 5.98, 20.12], [0.271, 7.702, 23.483], [3.412, 1.296, 17.964], [1.42, 5.95, 23.902], [8.322, 9.394, 20.248], [1.42, 2.457, 23.896], [5.69, 0.303, 17.841], [5.488, 2.401, 19.314], [5.114, 2.248, 17.175], [2.856, 5.954, 22.371], [8.106, 9.455, 22.38], [4.223, 2.455, 23.84], [9.625, 4.129, 19.775], [6.664, 2.454, 23.9], [8.498, 0.508, 18.172], [3.312, 7.701, 18.268], [8.108, 2.454, 22.379], [9.814, 7.649, 19.799], [2.855, 2.456, 22.366], [8.44, 2.442, 20.308], [0.33, 9.415, 19.89], [9.518, 7.702, 21.898], [8.327, 5.968, 20.108], [1.858, 5.904, 18.654], [7.14, 9.507, 18.565], [4.265, 7.703, 21.888], [2.076, 5.67, 16.463], [4.493, 8.732, 12.901], [5.816, 4.227, 17.623], [1.835, 0.809, 15.13], [8.283, 7.776, 16.33], [2.369, 4.108, 15.783], [1.393, 7.367, 14.948], [9.592, 7.834, 15.328], [8.504, 4.238, 18.091], [8.859, 2.017, 16.393], [1.827, 4.364, 10.975], [6.061, 7.7, 18.23], [4.698, 9.009, 16.266], [3.964, 3.556, 15.863], [2.212, 9.29, 16.309], [6.062, 4.771, 14.748], [5.756, 3.168, 11.262], [10.212, 3.794, 12.408], [6.467, 2.162, 15.441]]}, "structure_after_r2SCAN": {"cell_angstrom": [10.5, 10.5, 29.0], "elements": "O O O O Si Si O Si Si Si Si O O Si O O O O Si O O O Si O O O Si Si O Si Si Si Si O O O O Si O O O Si O Si O O O O Si O O O O O O Si Si O Si O O O O O Si O O O O Si O O Hf O O O O O O O O O O O O O O Hf O Hf O Hf O O Hf O O O O O Hf Hf O Hf O O O O O Hf O Hf Hf Hf O Hf O Hf O Hf O O O O O O Hf Hf Hf O Hf O O O Hf Hf Hf O O O O Hf Hf O O O O Sr V V Sr O O Sr O O Sr O O Sr Sr O O", "tags": "1110011010111111010010010010010001010111011110111000001101001110101001011121111211222112221122121211212122222221122212121212111222121121211211121111111111111111111", "positions_angstrom": [[1.836, 4.14, 14.035], [7.344, 4.21, 12.618], [9.814, 0.757, 14.175], [1.158, 9.436, 7.173], [10.282, 9.322, 7.979], [5.028, 7.132, 12.582], [1.919, 2.451, 12.401], [3.871, 9.848, 6.487], [9.411, 0.74, 12.648], [7.702, 5.45, 6.439], [3.621, 0.289, 9.36], [4.552, 6.711, 11.035], [0.666, 6.506, 10.138], [7.721, 6.816, 11.346], [2.816, 0.084, 12.438], [8.373, 1.918, 12.219], [6.388, 6.367, 6.24], [8.647, 9.996, 11.92], [8.786, 3.986, 8.832], [4.925, 8.612, 6.317], [10.324, 4.36, 9.029], [4.45, 1.598, 8.809], [5.206, 7.167, 7.0], [4.87, 2.726, 13.18], [5.641, 7.363, 8.565], [8.546, 9.056, 5.399], [1.256, 4.04, 12.486], [4.771, 2.083, 7.296], [7.656, 3.997, 5.704], [1.119, 5.023, 9.691], [1.164, 9.407, 5.561], [3.706, 4.853, 7.896], [9.131, 0.048, 5.802], [4.832, 4.894, 9.099], [3.899, 6.18, 6.96], [8.242, 3.535, 10.28], [9.299, 10.493, 7.432], [8.602, 3.513, 11.962], [6.673, 7.281, 12.488], [9.084, 6.082, 11.802], [9.624, 7.906, 7.519], [9.474, 9.044, 10.928], [1.025, 5.858, 12.679], [5.261, 1.429, 14.041], [4.501, 10.077, 10.512], [0.422, 7.996, 5.153], [2.292, 0.913, 10.04], [6.873, 5.854, 10.351], [5.447, 6.274, 9.762], [3.931, 3.467, 7.064], [6.352, 2.299, 7.163], [4.395, 0.877, 6.252], [0.125, 0.099, 5.096], [2.744, 9.601, 5.303], [5.583, 0.407, 12.734], [1.804, 1.091, 11.605], [9.46, 7.758, 5.883], [0.054, 8.259, 11.898], [7.792, 2.586, 6.51], [8.871, 6.288, 5.663], [4.547, 6.303, 13.825], [4.25, 0.583, 14.984], [8.287, 8.036, 10.432], [8.246, 1.367, 5.52], [4.344, 10.056, 12.145], [8.867, 2.793, 7.721], [0.27, 0.649, 11.692], [2.251, 5.004, 8.594], [7.91, 5.144, 8.044], [0.112, 6.666, 11.66], [3.472, 9.816, 8.075], [10.291, 9.473, 9.579], [1.612, 2.1, 18.314], [0.549, 7.198, 17.789], [1.233, 9.052, 23.533], [2.85, 9.276, 19.681], [7.03, 8.76, 15.828], [3.003, 3.725, 17.954], [5.515, 5.398, 19.503], [6.476, 5.554, 23.535], [5.468, 9.08, 19.675], [1.254, 2.533, 16.111], [1.548, 7.302, 21.716], [9.291, 9.057, 23.483], [9.287, 5.561, 23.49], [0.518, 3.854, 18.111], [0.612, 0.332, 17.769], [5.328, 0.304, 23.104], [4.078, 3.811, 21.523], [7.92, 5.557, 22.013], [7.27, 5.903, 15.92], [4.499, 7.227, 19.408], [4.078, 0.304, 21.518], [6.804, 3.806, 21.72], [6.935, 5.295, 17.979], [6.803, 0.305, 21.719], [2.937, 2.017, 19.924], [4.034, 5.564, 23.481], [3.017, 5.54, 19.889], [0.199, 1.985, 19.712], [5.332, 3.806, 23.107], [4.29, 0.246, 19.396], [6.802, 7.306, 21.722], [4.359, 3.747, 19.41], [1.551, 0.304, 21.716], [9.33, 0.306, 21.529], [9.29, 2.055, 23.484], [6.477, 9.056, 23.535], [1.548, 3.808, 21.71], [2.666, 9.053, 21.999], [4.035, 9.057, 23.472], [9.527, 0.322, 19.409], [1.605, 8.938, 18.037], [0.085, 0.304, 23.11], [9.329, 3.808, 21.53], [5.328, 7.305, 23.108], [8.469, 7.521, 17.676], [0.086, 3.804, 23.111], [0.22, 5.628, 19.795], [0.083, 7.303, 23.114], [3.236, 0.905, 17.611], [1.232, 5.55, 23.534], [8.145, 8.995, 19.874], [1.233, 2.058, 23.527], [5.503, -0.1, 17.5], [5.314, 1.999, 18.986], [4.979, 1.837, 16.897], [2.668, 5.555, 22.002], [7.918, 9.056, 22.012], [4.035, 2.056, 23.472], [9.449, 3.741, 19.429], [6.477, 2.055, 23.531], [8.319, 0.119, 17.806], [3.126, 7.336, 17.983], [7.92, 2.055, 22.01], [9.618, 7.275, 19.436], [2.667, 2.057, 21.997], [8.253, 2.053, 19.913], [0.155, 9.023, 19.54], [9.33, 7.302, 21.529], [8.151, 5.598, 19.732], [1.677, 5.54, 18.37], [6.961, 9.13, 18.198], [4.077, 7.304, 21.52], [2.06, 5.381, 16.283], [4.375, 8.607, 12.807], [5.655, 3.864, 17.332], [1.755, 0.482, 14.971], [8.073, 7.437, 15.949], [2.31, 3.792, 15.66], [1.129, 7.032, 14.93], [9.323, 7.513, 14.876], [8.366, 3.894, 17.721], [8.759, 1.807, 16.179], [1.787, 4.271, 10.928], [5.891, 7.3, 17.871], [4.521, 8.531, 15.889], [3.864, 3.157, 15.565], [2.071, 8.935, 16.026], [5.864, 4.451, 14.618], [5.799, 2.892, 11.121], [10.139, 3.719, 12.376], [6.378, 1.879, 15.194]]}, "run_times": ["melt and quench of 2 cells with the learned potential PET-MAD, 64 runs (163 atoms): 2,560 to 5,248 s each on 4 vCPUs (AMD EPYC, Intel Xeon).", "r²SCAN relaxation, 128 runs (163 atoms): 107 to 1,574 s each on 16 vCPUs (AMD EPYC, Intel Xeon).", "HSE06 single point, 4 runs (163 atoms): 439 to 1,027 s each on 16 vCPUs (AMD EPYC, Intel Xeon)."]}